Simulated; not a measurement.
{"formula": "HgZnTe2", "space_group": "P-4m2", "property": "point defect", "of": {"defect": "Hg on Zn's site"}, "method": {"name": "HSE06 supercell at one k-point, with the atoms held where r²SCAN+rVV10 left them after a search in PBEsol, and corrected for its size", "program": "VASP 6.6.1, with our DFT code for the band gap and the permittivities, and pydefect 0.10.1 for the correction"}, "notes": ["An electron that might trap itself beside it wasn't sought. Only the nearest neighbours are listed, so longer bonds may be left out.", "The remaining notes are on the crystal's structure and ground state.", "The ground state's two gaps alone don't show whether spin–orbit coupling has inverted the bands.", "Without spin–orbit coupling, a narrow gap in r²SCAN+rVV10 of a compound of Sb, Te, Hg or Tl can be too wide as well as too narrow.", "With spin–orbit coupling a gap in r²SCAN+rVV10 is usually too narrow, unless the bands are inverted, so it needn't be nearer the real one than the gap without."], "caution": "Some of these results are doubtful; see the notes after them.", "structure": {"cell": {"a": 4.439, "c": 6.341}, "sites": [["Hg", "1a", 0, 0, 0], ["Zn", "1c", 0.5, 0.5, 0.5], ["Te", "2g", 0, 0.5, 0.2717]], "relaxed_in": "r²SCAN+rVV10", "starting_structure": "a calculated one from the Materials Project"}, "values": {"host_band_gap_eV": 0.97, "stable_charges": [0], "transition_levels": []}, "ground_state": {"method": "r²SCAN+rVV10", "program": "our DFT code", "energy_above_hull_meV_per_atom": 11, "magnetic_order": "none"}, "notes_on_the_results": {"notes": ["Charges from +2 to −2 were calculated, in a supercell of 48 atoms whose images lie 11.8 Å apart. There, at one mean-value k-point, away from Γ, VASP relaxed 14 defect structures with PBEsol, and then, with r²SCAN+rVV10, the best at each charge that the defect held. A relaxation stops, often at its first step in the second functional, once it is predicted to gain under 4 meV more in the first or 8 meV in the second, and that gain is counted. One that runs out of steps may have up to 50 meV left. The size correction (after Kumagai and Oba) uses a static permittivity of 14.2 to 17.1 by axis. Across a direct gap of only 0.54 eV that permittivity may be too large, and so the correction too small.", "VASP then ran HSE06 on two of the defect's structures and on the perfect cell, with the atoms held. Those are the states that were stable in r²SCAN or might become so, and the hybrid hasn't tested any other charge. The valence-band top is the perfect cell's highest level, moved by r²SCAN's step from its k-point to the true top, and the gap of 1.0 eV is HSE06's by our DFT code. These values leave out spin–orbit coupling, which narrows the ground state's gap by 0.25 eV.", "The defect is neutral at every Fermi level, with no level found in the gap. No positive state was found to be stable in the gap (though the crossing (+1/0) lies only 0.35 eV inside the valence band). No negative state was found to be stable in the gap.", "Counting from the valence-band top, the study from r²SCAN+rVV10's energies, in the same gap, has no level in the gap.", "At a charge of 0, it has 4 Te at 2.80 Å, where Zn had 4 Te at 2.65 Å.", "The remaining notes are on the crystal's structure and ground state.", "Another structure of this formula, one built by analogy in space group I-42d, lies 8 meV per atom below the crystal."], "on_the_method": {"known_error": "This sort of defect wasn't checked systematically, but donors' levels deeper than 0.1 eV were 0.3 eV from measured ones on average, and anion vacancies' 0.5 eV."}}, "run_times": {"this_property": ["Our DFT code, r²SCAN single point, 2 runs (4 atoms): 7 s (72 k-points) and 8 s (294 k-points) on 4 vCPUs (AMD EPYC).", "Our DFT code, r²SCAN single point with band energies, 2 runs (4 atoms, 245 k-points): 7 s (bands at 3 k-points) and 15 s (bands at 100 k-points) on 4 vCPUs (AMD EPYC).", "Our DFT code, HSE06 single point (4 atoms, 108 k-points): 26 s on 16 vCPUs (Intel Xeon).", "Our DFT code, r²SCAN single point with band energies (4 atoms, 245 k-points, bands at 4 k-points): 8 s on 4 vCPUs (Intel Xeon).", "Our DFT code, r²SCAN DFPT Γ-point phonons, permittivity and Born charges with their ground state (4 atoms, 294 k-points, further k-points of its own for the field's response): 88 s on 16 vCPUs (Intel Xeon).", "pydefect, finite-size charge corrections, 14 runs: 2 to 4 s each on 4 vCPUs (Intel Xeon), summing to 43 s.", "Its runs, timed or not, include those on the perfect crystal, and the semilocal search for the defect's structures."]}}